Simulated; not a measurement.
{"step": "CNH* → CN* + H*", "face": "NbSi₂(10-12)", "about": "Part of a network of reactions for the thermal atomic layer deposition of NbSi2 on itself. The slab was cut from the crystal at rev-vdW-DF2's lattice (a = 4.810, c = 6.607 Å), and is 7.6 Å thick, with its lowest 52% of atoms held and Si outermost. In rev-vdW-DF2 it had the lowest surface energy, by only 1 to 3%, of 24 endings of 6 low-index faces that aren't polar, each in its smallest cell, at chemical potentials midway between those of the film's equilibria with its two neighbouring solids. In rev-vdW-DF2's tests of this slab with Cl, CO and an adatom, a finer k-mesh than the energies' moved an energy of adsorption by up to 0.006 eV (0.5%), a wider cell (where the site was the same) by 0.01 eV (1.0%), and more held layers by 0.03 eV (2.5%), where the percentages are of those energies' mean size.", "method": "Plane-wave PAW DFT in our DFT code. rev-vdW-DF2 made the structures and vibrations, from starts that learned potentials proposed, and r²SCAN+rVV10, optB88-vdW and RPBE are single points on those structures. optB88-vdW is close kin to rev-vdW-DF2, so their agreement shows little, and RPBE has no dispersion, so it binds large fragments too weakly. A star marks what is adsorbed. Each fragment is alone in its cell on a clean face, where a film that grows is crowded and rough. Energies are electronic, with no zero-point energy unless they say so. The slab is Nb27Si60, with its lowest 45 atoms held, in a cell of 1.53 nm² by 22.5 Å, with a dipole correction. Its k-mesh is 2×2 shifted for structures and 3×3 shifted for energies, which are extrapolated from a Gaussian smearing of 0.2 eV. Each energy had a search for lower electronic states. rev-vdW-DF2's also tested for a magnet, and the other methods have spin only where it found one. Wavenumbers are with the slab held still, so by the reduced mass the stretch of a bond to one of its atoms is too low, by up to about half where that atom is much the lighter. Reactants and products are each at their lowest found, and apart, from runs that aren't among those timed here. Atoms count as bonded within 1.22 times the sum of their covalent radii plus 0.1 Å, and hollows of different stacking aren't told apart.", "search": "The learned potential PET-MAD began 18 scans and 40 guesses with the bonds half made, and refined the lowest, which it also tried at 24 other places. Another learned potential climbed from 32 copies of the lowest tops. DFT tried 4 of the lowest paths, and a lower one may exist. Moves between sites and conformers are taken to be faster than the step. One calculator jumped between all these structures, which is the likely cause of any warning on its trajectory's energy.", "known_errors": ["Against 15 barriers of small molecules on Ru, Rh, Ir and NiAl, derived from measurements (three are those of functionals that match molecular beams, one of them RPBE), the mean absolute error was 0.41 eV (46% of the mean size) in rev-vdW-DF2, 0.50 (55%) in r²SCAN+rVV10, 0.35 (39%) in optB88-vdW and 0.16 (18%) in RPBE. On average rev-vdW-DF2 put the 7 from the gas 0.56 eV (77%) too low, the 5 splittings on the surface 0.29 eV (31%) too low and the 3 recombinations 0.28 eV (22%) too high. In rev-vdW-DF2, 29 differences between them of over 0.2 eV (0.87 on average) were 58% off, and 86% had the right sign. So rev-vdW-DF2 missed our pass mark (0.2 eV and 25%, with differences under 50% off and 85% right in sign). RPBE met it. Trends between faces are barely tested. No measured case had a halogen, a precursor or a large ligand, or was on Mo or a silicide.", "A random 162 steps were searched again on PET-MAD alone, about three times as hard and from another seed. In rev-vdW-DF2 its top was over 0.1 eV lower (about 14% of a typical barrier) in 24, and that much higher in 11. Only 10 of the lower ones were converged saddles that lead to the products, and those were at most 0.5 eV lower.", "As a test of the program alone, VASP made r²SCAN+rVV10 single points on the same structures for 1099 steps of smaller fragments without spin. Its barriers differed from our DFT code's by a mean 0.004 eV (0.6% of their mean size), and by at most 0.03."], "outcome": "The top is a saddle that was converged on DFT's forces, with a negative curvature along its mode. DFT relaxations from its two sides gave the structures before and after it. Those could stop at 0.05 eV/Å, so either may be a shelf and no true minimum.", "top_above_the_reactants_eV": {"rev-vdW-DF2": 1.37, "r²SCAN+rVV10": 1.46, "optB88-vdW": 1.37, "RPBE": 1.41, "range": "0.09 eV, 6% of their mean size (0.09 eV without RPBE)"}, "reaction_energy_eV": {"rev-vdW-DF2": 0.2, "r²SCAN+rVV10": 0.27, "optB88-vdW": 0.23, "RPBE": 0.22, "range": "0.07 eV, 30% of their mean size (0.07 eV without RPBE)", "signs": "agree"}, "rates": {"about": "By transition-state theory, at kT/h over the highest in free energy of the top and the two sides, with no tunnelling, diffusion or count of equivalent paths. Where two fragments meet, a constant is per site, and is to be multiplied by both coverages. The adsorbate's atoms vibrate harmonically on a rigid slab, with imaginary modes and those under 50 cm⁻¹ raised to that, which understates the entropy of what is loosely bound.", "°C": [200, 300, 400], "forward": {"rev-vdW-DF2_zero_point_change_to_the_top_eV": -0.21, "rev-vdW-DF2_prefactor_over_the_top_at_300_°C_per_s": "2.4e+13", "log10_rate_constant_per_s": {"rev-vdW-DF2": [0.9, 3.2, 4.8], "r²SCAN+rVV10": [0.0, 2.5, 4.2], "optB88-vdW": [0.9, 3.2, 4.8], "RPBE": [0.5, 2.8, 4.5], "range": [0.9, 0.7, 0.6], "range_without_RPBE": [0.9, 0.7, 0.6]}}, "backward": {"rev-vdW-DF2_zero_point_change_to_the_top_eV": -0.06, "rev-vdW-DF2_prefactor_over_the_top_at_300_°C_per_s": "1.2e+13", "log10_rate_constant_per_s": {"rev-vdW-DF2": [1.2, 3.3, 4.8], "r²SCAN+rVV10": [1.0, 3.1, 4.7], "optB88-vdW": [1.5, 3.6, 5.0], "RPBE": [0.9, 3.1, 4.6], "range": [0.6, 0.5, 0.4], "range_without_RPBE": [0.5, 0.5, 0.3]}}}, "in_rev-vdW-DF2": {"apart": {"CNH*": "C to 1 Nb and 2 Si; N to 1 Nb and 1 Si", "CN*": "C to 2 Nb; N to 1 Nb and 1 Si", "H*": "H to 1 Nb and 1 Si"}, "along_the_path": {"before": {"eV_against_the_top_on_the_structures_mesh": -0.76, "parting_N2–H3_Å": 1.02, "bonded": "C to 2 Nb and 1 Si; N to 2 Nb"}, "top": {"eV_against_the_top_on_the_structures_mesh": 0.0, "parting_N2–H3_Å": 1.42, "bonded": "C to 2 Nb and 1 Si; N to 2 Nb; H to 1 Nb and 1 Si"}, "after": {"eV_against_the_top_on_the_structures_mesh": -0.49, "parting_N2–H3_Å": 2.38, "bonded": "C to 2 Nb and 1 Si; N to 2 Nb; H to 1 Nb and 1 Si"}}, "at_the_top": {"bonds_to_the_slab_Å": {"C1–Si(s)": [1.86], "C1–Nb(s)": [2.26, 2.41], "N2–Nb(s)": [2.35, 2.41], "H3–Si(s)": [1.84], "H3–Nb(s)": [1.99]}, "own_bonds_Å": {"C1–N2": 1.28}, "bader_charge_e": -1.54, "bader_charges_e": {"C1": -0.35, "N2": -1.13, "H3": -0.06}, "work_function_eV": {"clean": 4.98, "with_it": 4.9}, "d_band_centre_of_the_bonded_atoms_when_clean_eV": 0.6, "largest_move_of_a_slab_atom_Å": 1.09, "wavenumbers_cm-1": "1100i 254 271 370 388 546 858 1237 1445", "structure_Å": "C1 0.00 0.00 0.07; N2 0.25 1.21 0.41; H3 1.58 1.68 0.30; Nb(s) -1.10 1.45 -1.51; Nb(s) 1.88 0.33 -1.13; Si(s) -1.50 -1.09 -0.08; Si(s) 2.84 2.79 -0.45"}}, "notes_on_the_results": {"doubts": ["The top moves an atom of the slab by 1.09 Å, so it doesn't simply lie on the face as that was cut."]}, "run_times": ["a search for a fragment's poses with the learned potential PET-MAD (90 atoms): 159 s on 16 vCPUs (Intel Xeon).", "a search for a step's saddles with the learned potential PET-MAD (90 atoms): 675 s on 16 vCPUs (AMD EPYC).", "rev-vdW-DF2 search for a saddle and its ends in our DFT code, with the learned potential PET-MAD choosing the steps, 2 runs (90 atoms): 416 to 843 s each on 16 vCPUs (AMD EPYC).", "rev-vdW-DF2 relaxation of a slab in our DFT code (87 atoms): 33 s on 16 vCPUs (AMD EPYC).", "rev-vdW-DF2 single point on a slab in our DFT code, with a search for lower electronic states, 3 runs (87 to 90 atoms): 16 to 225 s each on 16 vCPUs (AMD EPYC).", "r²SCAN+rVV10 single point on a slab in our DFT code, with a search for lower electronic states, 2 runs (87 to 90 atoms): 126 to 154 s each on 16 vCPUs (AMD EPYC).", "optB88-vdW single point on a slab in our DFT code, with a search for lower electronic states, 2 runs (87 to 90 atoms): 36 to 46 s each on 16 vCPUs (AMD EPYC).", "RPBE single point on a slab in our DFT code, with a search for lower electronic states, 2 runs (87 to 90 atoms): 31 to 38 s each on 16 vCPUs (AMD EPYC).", "searches for saddles and their ends with a learned potential, and not DFT (90 atoms): 6 s on one shared H100.", "rev-vdW-DF2 force constants of an adsorbate by finite differences in our DFT code (90 atoms): 642 s on 16 vCPUs (Intel Xeon)."]}